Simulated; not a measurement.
{"film": "amorphous In–Ga–Zn oxide (In:Ga:Zn = 1:4:1)", "defect": "an oxygen vacancy", "method": "Plane-wave PAW DFT in VASP 6.6.1, with the potentials In_d, Ga_d_GW, Zn, O and H, at 450 eV, in a periodic amorphous cell of about 72 metal atoms, made self-consistent at the one k-point (¼, ¼, ¼). Each run begins with a rough one in PBEsol, which in a charged cell gives a BRMIX warning, as it starts from neutral atoms. Every run is a single point at a structure that r²SCAN relaxed in our DFT code, in a cell that a learned potential had quenched. A defect's structure is a minimum from a search about one site. It needn't be the lowest there, nor its charge the stable one. The cell has one defect for about 100 O, and a uniform background cancels any charge. Its O are matched to the perfect film's by the least movement, which also names any vacant site, and a distance from the defect is from the nearest of that site and its H. The O K edge is the absorption of X-rays by one O's 1s electron, in the dipole approximation, as the mean of three polarisations. The cell is made self-consistent, without spin, with a whole 1s electron or half of one taken from that O and from the cell, in the meta-GGA r²SCAN or LAK. With that density held, the empty levels are found at four special k-points. A line's energy is its level, plus the cost in total energy of the whole hole in the same functional, plus one constant for each method, which puts crystalline ZnO's highest peak at 537.6 eV, the median of seven published spectra, which span 1.1 eV. Lines are Gaussians, 1 eV wide at half height, and there are no vibrations or excitations of a second electron. Everything is for 528 to 548 eV. The edge is where the cross-section first reaches 0.25 Mb, the mean energy is weighted by it, and a peak is a maximum that stands out by 3% of the highest. An initial-state shift is the depth of r²SCAN's 1s level with no hole, less the mean in the perfect cell. For that, the levels of the half of the atoms that lie furthest from the defect are aligned with the perfect cell's. The O is the hydroxyl's, or at a vacancy the one within 4 Å whose level the vacancy changes most, up or down. It's compared with the O at the same site of the perfect film. A film's spectrum would be the mean over all its O. The initial-state shifts aren't corrected for the charged defect's periodic images or background. In, Ga and Zn count as bonded to O within 2.65, 2.35 and 2.5 Å, and to H within 2.45, 2.2 and 2.25, and H to O within 1.3.", "film's_making": "The film is modelled by 8 cubic, periodic and stoichiometric cells of 174 atoms, with no surface and no hydrogen of their own. A learned potential cooled each from a melt, at 10 K/ps from 1,900 to 700 K, at no pressure. r²SCAN relaxed the cells to zero pressure, though a cube keeps a shear stress of about 1 GPa, and aged them: it put a vacancy (neutral, and +2) or a proton at each O, or a hydride beside each metal atom, relaxed, undid that and relaxed again, and kept any form that was over 0.04 eV lower with no O–O or metal–metal bond. A wider search can still find lower ones. A sputtered or ALD film isn't made so, and its structure may differ.", "known_errors": "At three sites in r²SCAN with a whole hole, a 3×3×3 mesh in place of the four k-points changed the cross-section by 1% on average, and moved the edge and peaks by at most 0.1 eV, though a faint peak can come or go. No larger cell was tried, and no second code has repeated a spectrum.", "lab_check": "Six measured peaks of crystalline β-Ga₂O₃, In₂O₃ and Mg(OH)₂ were compared with our nearest ones. On the scale that we had fixed beforehand, from the highest peaks of ZnO and MgO, r²SCAN's with a whole hole were 1.0 eV off on average, or 30% of the peaks' spacing, which misses our bar of 15%. That matched different peaks of MgO, so after seeing the spectra we set the scale here on ZnO alone. On it the miss is 0.5 eV (15%) with a whole hole in either functional, which is no fresh test. Half a hole does as well on the oxides, but gives no separate first peak in the hydroxide. The heights weren't checked, and we found no measured spectrum of a film like these or of a defect.", "series": "O K edges: oxygen vacancies in amorphous In–Ga–Zn oxide (In:Ga:Zn = 1:4:1)", "cell": {"name": "cell 5, site 85", "atoms_with_no_defect": "In12 Ga48 Zn12 O102", "side_Å": 12.86, "film's_density_g/cm³": 5.53}, "charge": "+2", "metals_about_the_vacant_site_in_the_perfect_film": "InGa2", "atoms_within_4_Å_of_the_defect_or_described_below,_by_their_numbers_in_this_cell,_xyz_in_Å": "the vacant site: 0.00 0.00 0.00; O 113: 1.05 2.29 0.05; Ga 16: -0.38 2.21 1.23; In 2: -2.05 -1.59 0.06; O 148: -2.22 -0.01 -1.55; O 133: -0.19 1.04 2.59; Ga 18: 2.64 -0.92 -0.34; O 156: -2.21 -0.38 1.71; O 99: 1.66 -2.34 0.31; Ga 34: 1.77 1.79 -1.65; O 93: -2.06 2.26 0.42; O 78: 2.76 -0.11 1.49; Ga 39: -2.28 1.85 -1.34; O 88: -0.86 -3.01 1.01; Ga 25: 1.55 0.43 2.89; O 118: 0.57 -1.34 3.00; Ga 45: 0.73 -2.74 1.86; O 117: 1.19 0.89 -3.09; Ga 49: -1.16 -0.62 3.17; O 83: 2.17 -1.68 -2.09; O 82: 3.21 0.81 -0.98; O 87: -1.16 2.57 -2.59; Zn 64: -3.30 1.15 1.72; In 4: 0.90 -1.13 -3.71", "O": "atom 113", "is": "the most changed O within 4 Å", "neighbours_(and_how_many_O_each_metal_has)": "Ga at 1.86 Å (4 O), Ga at 1.90 Å (4 O), Ga at 2.03 Å (5 O)", "from_the_defect_Å": 2.52, "in_the_perfect_film": "Ga at 1.83 Å (5 O), Ga at 1.85 Å (5 O), In at 2.35 Å (7 O)", "moved_from_there_Å": 0.48, "initial-state_shift_in_r²SCAN_eV": 0.47, "of_which_the_change_from_the_perfect_film_eV": 1.29, "absorption_in_the_perfect_film": {"cross-section_in_Mb_at_every_0.5_eV_from_528_eV": {"r²SCAN, whole hole": "0.00 0.00 0.00 0.00 0.00 0.01 0.03 0.08 0.17 0.31 0.52 0.81 0.88 0.71 0.62 0.73 0.93 0.98 0.84 0.80 0.88 0.85 0.80 0.76 0.72 0.72 0.64 0.50 0.41 0.36 0.31 0.29 0.30 0.32 0.34 0.36 0.37 0.38 0.38 0.36 0.35", "r²SCAN, half a hole": "0.00 0.00 0.00 0.00 0.01 0.03 0.06 0.11 0.18 0.26 0.45 0.74 0.83 0.70 0.56 0.64 0.88 0.99 0.90 0.94 1.06 1.06 1.03 0.97 1.00 0.97 0.83 0.66 0.57 0.48 0.39 0.37 0.38 0.41 0.42 0.42 0.42 0.44 0.42 0.40 0.42", "LAK, whole hole": "0.00 0.00 0.00 0.00 0.00 0.01 0.03 0.08 0.18 0.31 0.51 0.78 0.82 0.69 0.62 0.72 0.91 0.94 0.80 0.75 0.84 0.83 0.78 0.74 0.69 0.70 0.64 0.51 0.41 0.37 0.32 0.29 0.29 0.30 0.33 0.35 0.37 0.38 0.38 0.35 0.34"}, "peaks_in_eV_(and_Mb)": {"r²SCAN, whole hole": "533.8 (0.90), 536.3 (0.99), 538.1 (0.89), 546.9 (0.38)", "r²SCAN, half a hole": "533.9 (0.83), 536.4 (0.99), 538.2 (1.07), 540.1 (1.00), 546.6 (0.44)", "LAK, whole hole": "533.8 (0.84), 536.3 (0.95), 538.2 (0.85), 546.7 (0.38)"}, "edge_eV": {"r²SCAN, whole hole": 532.3, "r²SCAN, half a hole": 532.46, "LAK, whole hole": 532.3}, "mean_energy_eV": {"r²SCAN, whole hole": 538.83, "r²SCAN, half a hole": 539.21, "LAK, whole hole": 538.86}}, "absorption_with_the_defect": {"cross-section_in_Mb_at_every_0.5_eV_from_528_eV": {"r²SCAN, whole hole": "0.00 0.00 0.00 0.00 0.00 0.00 0.00 0.03 0.09 0.19 0.36 0.64 0.93 1.09 1.13 1.08 1.02 0.89 0.78 0.80 0.83 0.80 0.78 0.80 0.74 0.63 0.53 0.49 0.45 0.39 0.35 0.32 0.30 0.31 0.31 0.29 0.26 0.24 0.25 0.29 0.33", "r²SCAN, half a hole": "0.00 0.00 0.00 0.00 0.00 0.00 0.01 0.05 0.11 0.20 0.31 0.50 0.72 0.85 0.92 1.05 1.16 1.18 1.07 0.97 0.95 0.92 0.96 1.01 0.98 0.86 0.79 0.75 0.64 0.54 0.46 0.40 0.40 0.41 0.38 0.32 0.27 0.27 0.31 0.35 0.37", "LAK, whole hole": "0.00 0.00 0.00 0.00 0.00 0.00 0.01 0.06 0.12 0.21 0.37 0.63 0.90 1.04 1.08 1.04 0.99 0.87 0.74 0.76 0.80 0.77 0.76 0.77 0.72 0.63 0.53 0.47 0.44 0.38 0.35 0.32 0.30 0.30 0.30 0.28 0.25 0.23 0.24 0.28 0.32"}, "peaks_in_eV_(and_Mb)": {"r²SCAN, whole hole": "535.0 (1.13), 537.9 (0.83)", "r²SCAN, half a hole": "536.3 (1.19), 539.6 (1.02)", "LAK, whole hole": "535.0 (1.08), 537.9 (0.80)"}, "edge_eV": {"r²SCAN, whole hole": 532.71, "r²SCAN, half a hole": 532.78, "LAK, whole hole": 532.64}, "mean_energy_eV": {"r²SCAN, whole hole": 538.56, "r²SCAN, half a hole": 539.01, "LAK, whole hole": 538.52}}, "change_from_the_perfect_film_eV": {"edge": {"r²SCAN, whole hole": 0.4, "r²SCAN, half a hole": 0.32, "LAK, whole hole": 0.34}, "mean energy": {"r²SCAN, whole hole": -0.28, "r²SCAN, half a hole": -0.2, "LAK, whole hole": -0.34}}, "run_times": ["r²SCAN ground state, with core levels and field gradients, in VASP, 2 runs (173 to 174 atoms): 490 to 821 s each on 16 vCPUs (AMD EPYC, Intel Xeon).", "r²SCAN single point with a core hole, and its absorption at that density, in VASP, 2 runs (173 to 174 atoms): 2,238 to 2,240 s each on 16 vCPUs (AMD EPYC, Intel Xeon).", "r²SCAN single point with half a core hole, and its absorption at that density, in VASP, 2 runs (173 to 174 atoms): 2,112 to 2,396 s each on 16 vCPUs (AMD EPYC, Intel Xeon).", "LAK single point with a core hole, and its absorption at that density, in VASP, 2 runs (173 to 174 atoms): 2,463 to 3,006 s each on 16 vCPUs (AMD EPYC, Intel Xeon).", "LAK ground state, with core levels and field gradients, in VASP, 2 runs (173 to 174 atoms): 801 to 849 s each on 16 vCPUs (AMD EPYC, Intel Xeon)."]}